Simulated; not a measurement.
{"formula": "Nb6MnSn", "space_group": "Pm-3", "property": "magnetic ground state among collinear orders", "method": {"name": "r²SCAN", "program": "dft", "known_error": "On metals of V to Ni other than oxides and halides in our tests, it told rightly whether a magnet has a net moment or is an antiferromagnet in 82 of 96, made strong magnets' net moments 14% too large on average, and gave moments to 13 of 22 that have no magnetic order. Its competing phases and elements may have used any of our builds. Put on one zero, their energies agreed within 0.13 meV per atom in nine of ten, but about one magnetic run in fifty ended in another state."}, "notes": ["The moments are spins alone, and a site's is that within a sphere whose radius is about 0.4 of its atom's shortest bond.", "The values with spin–orbit coupling rest on a further run, with no atom moved and the spins started along c. All the others leave it out.", "The polarisation is averaged over about 0.1 eV.", "Moments that are too large can reverse the polarisation's sign, as they do in iron.", "In our tests r²SCAN made most magnetic metals' net moments too large, a few by over half. A weak moment can be several times too large, and even a large one may not be real."], "caution": "Some of these results are doubtful; see the notes after them.", "values": {"magnetic_order": "ferromagnetic", "kind_of_order_is_decided_in_this_method": true, "net_moment_μB_per_formula_unit": 1.1, "magnetisation_T": 0.089, "site_moments_μB": {"Nb": -0.22, "Mn": 3.45}, "spin_polarisation_at_fermi_level_percent": 56, "with_spin_orbit": {"sizes_of_spin_moments_μB": {"Nb": 0.21, "Mn": 3.44}, "net_spin_moment_μB_per_formula_unit": 1.12}, "without_it_on_the_same_k_points": {"sizes_of_spin_moments_μB": {"Nb": 0.21, "Mn": 3.45}, "net_spin_moment_μB_per_formula_unit": 1.11}, "list_of_orders": [{"order": "parallel spins", "energy_meV_per_magnetic_atom": 0}, {"order": "spins opposed in 1/6 of the Mn–Mn pairs at 5.24 Å", "energy_meV_per_magnetic_atom": 57}, {"order": "spins opposed in 1/3 of the Mn–Mn pairs at 5.24 Å", "energy_meV_per_magnetic_atom": 105}, {"order": "spins opposed in 2/3 of the Mn–Mn pairs at 5.24 Å", "energy_meV_per_magnetic_atom": 134}, {"order": "spins opposed in all of the Mn–Mn pairs at 5.24 Å", "energy_meV_per_magnetic_atom": 150}]}, "structure": {"cell": {"a": 5.237}, "sites": [["Nb", "6f", 0.2418, 0, 0.5], ["Mn", "1a", 0, 0, 0], ["Sn", "1b", 0.5, 0.5, 0.5]], "relaxed_in": "r²SCAN", "starting_structure": "a calculated one from the Alexandria database"}, "ground_state": {"method": "r²SCAN", "program": "dft", "energy_above_hull_meV_per_atom": 14}, "notes_on_the_results": {"notes": ["By their coarse meshes of k-points, the list's energies can be several meV off.", "This is the lowest state found from five collinear starts. The list's distances and energies, per Mn, are from rougher runs with fewer k-points, on the structure relaxed from parallel spins. With the two compared states relaxed and with the full k-points, the best other state of short period (spins opposed in 1/3 of the pairs at 5.24 Å) lies 98 meV per Mn higher. An order that turns over less often, as with two layers up and two down, or unevenly, as with one spin in four, lies closer to parallel spins, at +52 meV per Mn with the full k-points, but isn't counted as the best other state."]}}